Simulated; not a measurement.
{"formula": "Sr14Sn3As12", "space_group": "R3", "property": "surface energy and band edges", "of": {"face": "(0 1 -1 2)", "terminations": ["As, with As at 0.09 Å and Sr at 0.18 Å beneath it as cut", "As, with As at 0.24 Å and Sn at 0.57 Å beneath it as cut"]}, "method": {"name": "r²SCAN+rVV10 on a slab", "program": "dft"}, "notes": ["The cut breaks 17.0 Sr–As (3.08 to 3.57 Å), 0.8 Sn–Sn (2.84 Å) and 0.8 Sr–Sn (3.39 Å) bonds per nm², for the two new faces together.", "The slab's two sides differ, so its energy and stress are their means, and any pair of numbers is in the order of the terminations.", "The slab is bare and stoichiometric. A learned potential (PET-OMat) chose its cut.", "The values leave out spin–orbit coupling.", "The remaining notes are on the crystal's structure and ground state.", "The gap in r²SCAN+rVV10 is typically 20 to 30% too narrow, by our tests."], "caution": "Some of these results are doubtful; see the notes after them.", "values": {"mean_surface_energy_J_per_m2": null, "ionisation_energy_eV": null, "electron_affinity_eV": null}, "structure": {"cell": {"a": 13.058, "c": 17.267}, "sites": [["Sr", "3a", 0, 0, 0], ["Sr", "3a", 0, 0, 0.2139], ["Sr", "9b", 0.0423, 0.4435, 0.8244], ["Sr", "9b", 0.046, 0.5951, 0.5825], ["Sr", "9b", 0.0476, 0.5972, 0.0881], ["Sr", "9b", 0.0721, 0.4771, 0.3423], ["Sn", "3a", 0, 0, 0.4011], ["Sn", "3a", 0, 0, 0.5653], ["Sn", "3a", 0, 0, 0.792], ["As", "9b", 0.1605, 0.7094, 0.768], ["As", "9b", 0.1671, 0.4629, 0.0086], ["As", "9b", 0.1694, 0.7205, 0.2627], ["As", "9b", 0.1705, 0.4564, 0.5278]], "relaxed_in": "r²SCAN+rVV10", "starting_structure": "a calculated one from the Materials Project", "slab": {"atoms": 87, "thickness_A": 20.6, "surface_cell": {"a": 9.49, "b": 13.06, "gamma": 90.0}}}, "ground_state": {"method": "r²SCAN+rVV10", "program": "dft", "energy_above_hull_meV_per_atom": 0, "magnetic_order": "none"}, "notes_on_the_results": {"notes": ["As cut, the slab has an electric field inside, from a polar cut or from charge that passes between its sides, and it wasn't relaxed. Another termination of this face needn't have one. Such a field tilts a slab's levels, and makes its energy depend on its thickness. So its figures are unreliable, and none is given as a value."], "on_the_method": {"known_error": "None applies, since it gives no value."}}, "run_times": {"this_property": ["The learned potential PET-OMat, first guess at the structure, which DFT may not use (29 atoms): 10 s on 4 vCPUs (AMD EPYC).", "The learned potential PET-OMat, screening and relaxations of candidate slabs, 4 runs (at most 128 atoms): from 2.3 min (1 face) to 4.8 min (13 faces) on 16 vCPUs, summing to 14 min.", "r²SCAN+rVV10 single point, 28 runs: from 12 s (29 atoms, 3×3×3 k-mesh) to 8.3 min (87 atoms, 30 k-points, cell with vacuum) on 16 vCPUs (AMD EPYC), summing to 85 min.", "r²SCAN+rVV10 single point, 2 runs: 78 s (29 atoms, 36 k-points) and 2.8 min (58 atoms, 9 k-points, cell with vacuum) on 4 vCPUs (AMD EPYC).", "r²SCAN+rVV10 single point (174 atoms, 15 k-points, cell with vacuum): 10 min on 32 vCPUs (AMD EPYC).", "r²SCAN+rVV10 relaxation in a fixed cell, 5 runs (cell with vacuum): from 77 s (58 atoms, 4 k-points, 6 steps) to 7.0 min (87 atoms, 12 k-points, 7 steps) on 16 vCPUs, summing to 17 min.", "r²SCAN+rVV10 single point with band energies, 2 runs: 14 s (29 atoms, 3×3×3 k-mesh, bands at 1 k-point) and 4.0 min (87 atoms, 9 k-points, bands at 14 k-points, cell with vacuum) on 16 vCPUs (AMD EPYC).", "HSE06 single point with band energies (29 atoms, 3×3×3 k-mesh, bands at 3 k-points): 2.0 min on 32 vCPUs (AMD EPYC).", "HSE06 single point, 2 runs (58 atoms, cell with vacuum): 3.7 min (4 k-points) and 10 min (6 k-points) on 16 vCPUs (AMD EPYC).", "Together these used 42 vCPU-hours.", "These runs were for 8 cuts of its faces together."]}}